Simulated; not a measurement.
{"formula": "MnPt7Sb2", "space_group": "I4/mmm", "property": "magnetocrystalline anisotropy and orbital moments", "method": {"name": "r²SCAN with spin–orbit coupling, in the projected form, by second variation, summed by tetrahedra", "program": "dft", "known_error": "On 20 ferromagnetic metals in our tests, given their measured structures and orders, it had the measured easy direction for 16 and the anisotropy constant within a factor of two for 10, but another order can reverse its sign. r²SCAN has no unique form for spins that can tilt. On 60 random magnets with small cells, in the DFT code but with smearing, older PAW data and coarser k-meshes, the spin–orbit part in its multicollinear form, which we trust less, differed from the projected form's by a median of 21%, and had the other sign for 6. In the projected form, second variation came within 10% of self-consistent runs for 56 of the 58 of those that had both."}, "notes": ["With so heavy an element, second variation can be a third off a self-consistent result.", "The anisotropy is for 0 K, and includes the dipolar energy. We haven't tested the orbital moments against measurements.", "An element's sites are numbered as they come in the structure.", "The remaining notes are on the crystal's structure and ground state.", "r²SCAN can give a metal moments that are too large, or that the real one lacks, and can choose the wrong order."], "caution": "The crystal's structure or ground state is in some doubt; see the notes after the results.", "structure": {"cell": {"a": 3.94, "c": 22.672}, "sites": [["Mn", "2a", 0, 0, 0], ["Pt", "2b", 0, 0, 0.5], ["Pt", "4d", 0, 0.5, 0.25], ["Pt", "8g", 0, 0.5, 0.0867], ["Sb", "4e", 0, 0, 0.3328]], "relaxed_in": "r²SCAN", "starting_structure": "a calculated one from the Alexandria database"}, "values": {"anisotropy_constant_MJ_per_m3": -2.64, "anisotropy_energy_meV_per_magnetic_atom": -2.9, "easy_plane_at_right_angles_to": "c", "direction_is_clear_of_the_k_point_error": true, "orbital_moments_μB": {"spins along c": {"Mn": 0.034, "Pt1": 0.002, "Sb": 0.001}, "spins along a": {"Mn": 0.025, "Pt1": 0.009, "Sb": -0.003}}}, "ground_state": {"method": "r²SCAN", "program": "dft", "energy_above_hull_meV_per_atom": 12, "magnetic_order": "antiferromagnetic", "kind_of_order_is_decided_in_this_method": false}, "notes_on_the_results": {"notes": ["In the calculated order, spins are parallel out to 11.14 Å, and opposed in all of the Mn–Mn pairs at 11.67 Å and in none at 11.82 Å. The real crystal's pattern can be another.", "Spin–orbit coupling is added to the collinear state by second variation. In r²SCAN the spin moments within atomic spheres are Mn ±4.14, Pt1 ±0.13, Pt3 ±0.06 μB.", "The spins lie in the plane at right angles to c. Along c they cost 2.91 meV per magnetic atom more, so K = −2.64 MJ/m³, to within about 0.13 from the k-points and how they are summed.", "In meV per magnetic atom, the energy along a less that along c is made of −2.51 from spin–orbit coupling in second variation with smearing, −0.28 from removing the smearing and −0.12 from the dipolar fields between the atoms (without a sample's shape). Half the change in each element's spin–orbit energy is Mn +0.28, Pt −2.88, Sb +0.09. That splits what two elements cause together equally between them, and would add up to the first part if second order were exact.", "Orbital moments are means over a site's atoms, projected on orthogonalised (Löwdin) atomic orbitals, in second variation, and positive where parallel to the atom's spin.", "The dipolar part is summed over the spin density of the run without spin–orbit coupling. It leaves out each atom's field on itself, taking an atom to be all the points that lie nearest to it.", "In its projected form, r²SCAN sees the spin density only along the direction that is being tested, so a tilt of the spins away from that direction has no exchange field.", "The finest k-mesh has 1,296 points. The directions' energies are summed on it by tetrahedra, which have no smearing but converge more slowly with the k-mesh. The density, the spin and orbital moments and the elements' shares have a Gaussian smearing of 0.1 eV. The PAW data and the cutoff, of 627 eV, are the defaults of the DFT code.", "The remaining notes are on the crystal's structure and ground state.", "The magnetic order is undecided, since the lowest states are too close to rank with confidence."]}, "run_times": {"this_property": ["r²SCAN single point (20 atoms, 162 k-points, spin-polarised): 1.9 min on 8 vCPUs (Intel Xeon).", "NumPy and SciPy, dipolar sum over the spin density: 26 s on 8 vCPUs (Intel Xeon).", "r²SCAN single point with force-theorem magnetic anisotropy, continued from the converged state, 2 runs (20 atoms, 162 k-points, spin-polarised): 5.7 min and 18 min (1,296-point k-mesh for the non-self-consistent bands) on 8 vCPUs (Intel Xeon).", "Together these used 3.4 vCPU-hours."]}}